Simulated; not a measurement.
{"formula": "SrBi2Nb2O9", "space_group": "Cmc2_1", "property": "a first look at the phonon spectrum and its stability", "method": {"name": "harmonic phonons in a learned potential, starting from the crystal as relaxed in r²SCAN", "program": "the learned potential PET-OMat", "settings": {"potential": "PET-OMat"}, "run_in": "PET-OMat", "by_quantity": ["standard entropy: PET-OMat, harmonic, on a structure that the potential relaxed and DFT didn't, at 298 K", "heat capacity: PET-OMat, harmonic, at constant volume, on a structure that the potential relaxed and DFT didn't, at 298 K", "highest phonon at Γ without LO–TO splitting: PET-OMat, harmonic, on a structure that the potential relaxed and DFT didn't"], "in_general": "The potential, and not DFT, relaxes the crystal. Force constants come from moving each atom in a supercell. A potential has no electric fields or spins, so the LO–TO splitting is missing. In PET-MAD, 14 of 217 non-magnetic crystals known at room temperature have imaginary modes, and nine in ten of the stable ones' entropies lie within 8% of measured ones (CRC Handbook; Robie and Hemingway, 1995). The potential gives the forces, and no DFT is run. Our own scripts relax the crystal, and find the force constants and frequencies at the calculated wavevectors. phonopy interpolates, and the scripts sum over its modes."}, "notes": ["Dispersion: every mode's frequency in cm⁻¹ along three lines from Γ, in the reciprocal axes of the conventional cell, up to the wave that doubles the primitive cell. A point with * is interpolated."], "values": {"has_no_imaginary_phonon_by_a_learned_potential": true, "lowest_optical_phonon_at_Γ_(negative_if_imaginary)_by_a_learned_potential_in_cm⁻¹": 40, "highest_phonon_at_Γ_without_the_LO_shift_by_a_learned_potential_in_cm⁻¹": 841, "lowest_phonon_among_the_waves_that_double_the_cell_(negative_if_imaginary)_by_a_learned_potential_in_cm⁻¹": 27, "most_imaginary_phonon_(negative_or_0_if_there_is_none)_by_a_learned_potential_in_cm⁻¹": 0, "top_of_the_phonon_spectrum_by_a_learned_potential_in_cm⁻¹": 853, "mean_phonon_frequency_by_a_learned_potential_in_cm⁻¹": 299, "ratio_of_the_lowest_phonon_gap's_upper_edge_to_its_lower_(1_if_there_is_no_gap)_by_a_learned_potential": 1.09, "zero-point_energy_by_a_learned_potential_in_meV_per_atom": 55.7, "vibrational_entropy_at_298_K_by_a_learned_potential_in_J/(K·mol_of_atoms)": 24.6, "harmonic_heat_capacity_at_298_K_by_a_learned_potential_in_J/(K·mol_of_atoms)": 20.4}, "structure": {"cell": {"a": 24.981, "b": 5.573, "c": 5.591}, "sites": [["Sr", "4a", 0, 0.25, 0], ["Bi", "8b", 0.1998, 0.2188, 0.078], ["Nb", "8b", 0.0835, 0.2504, 0.4966], ["O", "4a", 0, 0.297, 0.4636], ["O", "8b", 0.0675, 0.0188, 0.7378], ["O", "8b", 0.0847, 0.4754, 0.1987], ["O", "8b", 0.1567, 0.1833, 0.4613], ["O", "8b", 0.2501, 0.479, 0.2829]], "relaxed_in": "r²SCAN", "starting_structure": "a calculated one from the Materials Project"}, "notes_on_the_results": {"notes": ["Harmonic phonons in the learned potential PET-OMat, which learned PBE, from moving each atom in a supercell at least 11 Å across. The potential itself relaxed the crystal, to 14.57 Å³ per atom, and every value here is for that structure, which DFT didn't relax. The potential has no electric fields, so a polar insulator's LO–TO splitting is missing, and the top of its spectrum may be too low.", "Stability: no mode is imaginary at the wavevectors that were calculated. Between them the interpolation dips to 21i cm⁻¹ in a few modes, which is probably its own error.", "At Γ the optical modes are at 40, 44, 51, 56, 68, 76, 77, 79, 95, 100, 101, 102, 108, 129, 129, 131, 134, 137, 139, 143, 145, 147, 153, 155, 167, 168, 172, 195, 203, 203, 218, 225, 225, 228, 228, 232, 241, 243, 254, 260, 264, 265, 275, 281, 288, 291, 297, 297, 302, 315, 315, 340, 342, 343, 347, 393, 395, 397, 399, 400, 415, 416, 417, 420, 435, 460, 492, 520, 530, 540, 551, 569, 588, 601, 604, 623, 633, 709, 760, 838 and 841 cm⁻¹. The whole spectrum's top is 853 cm⁻¹.", "On the zone's boundary, where a wave doubles the cell, the lowest mode at each point is 27 cm⁻¹ at q = (1, 0, 0), 36 cm⁻¹ at q = (1/2, 1/2, 0), 39 cm⁻¹ at q = (0, 0, 1/2), 47 cm⁻¹ at q = (1, 0, 1/2) and 49 cm⁻¹ at q = (1/2, 1/2, 1/2). The softest has 92% of its kinetic energy on Bi, and moves the atoms mostly along b. Bi moves furthest. Here q is in the reciprocal axes of the conventional cell.", "Branches, with each element's share of their kinetic energy: 80 from 0 to 650 cm⁻¹ (63% O, 15% Bi, 15% Nb); 4 from 709 to 853 cm⁻¹ (96% O). The gap between them is 59 cm⁻¹ wide, and the frequency of its upper edge is 1.09 times that of its lower edge.", "The mean frequency is 299 cm⁻¹. By element it is 137 for Sr, 94 for Bi, 240 for Nb and 376 for O. At 298 K the root-mean-square displacement along one axis, averaged over all directions, is 0.115 Å for Sr, 0.144 Å for Bi, 0.103 Å for Nb and 0.129 Å for O. No displacement here counts as a value, and each may be far off, since they rest on the longest waves, which the interpolation makes too soft.", "The zero-point energy is 55.7 meV per atom, and the vibrational free energy, with it, is 18 meV per atom at 298 K, −85 at 600 K and −279 at 1000 K. At 298 K the entropy is 24.6 and the heat capacity at constant volume 20.4 J/(K·mol of atoms), which is 82% of 3R. These leave out anharmonicity, thermal expansion and any part of the electrons or spins.", "Along (ζ, 0, 0), ζ = 0: 0 (×3), 40, 44, 51, 56, 68, 76, 77, 79, 95, 100, 101, 102, 108, 129, 129, 131, 134, 137, 139, 143, 145, 147, 153, 155, 167, 168, 172, 195, 203, 203, 218, 225, 225, 228, 228, 232, 241, 243, 254, 260, 264, 265, 275, 281, 288, 291, 297, 297, 302, 315, 315, 340, 342, 343, 347, 393, 395, 397, 399, 400, 415, 416, 417, 420, 435, 460, 492, 520, 530, 540, 551, 569, 588, 601, 604, 623, 633, 709, 760, 838, 841; ζ = 1/2*: 16, 17, 25, 42, 49, 61, 63, 73, 75, 77, 79, 96, 100, 100, 105, 112, 129 (×2), 130, 131, 136, 137, 141, 148, 154, 155, 162, 167, 170, 172, 192, 203, 209, 217, 222, 223, 229, 231, 238, 242, 247, 254, 260, 264, 266, 275, 281, 287, 292, 296, 299, 305, 316, 328, 341, 343, 348, 361, 394, 394, 398, 399, 400, 411, 415, 416, 418, 440, 490, 493, 521, 528, 541, 551, 569, 587, 601, 604, 624, 633, 711, 752, 838, 841; ζ = 1: 27, 29, 32, 39, 50, 55, 68, 70, 75, 78, 80, 98, 98, 100, 105, 116, 124, 129, 129, 131, 137, 137, 142, 150, 155, 157, 166, 168, 169, 173, 191, 202, 214, 216, 220, 226, 229, 231, 233, 243, 253, 255, 258, 264, 265, 275, 280, 286, 293, 296, 301, 312, 316, 322, 344, 344, 349, 388, 390, 394, 398, 399, 401, 406, 415, 416, 418, 443, 493, 524, 524, 541, 551, 551, 569, 575, 601, 605, 627, 633, 722, 727, 838, 841.", "Along (0, ζ, 0), ζ = 0: as above; ζ = 1/2*: 24, 44, 47, 56, 67, 68, 75, 80, 84, 89, 92, 98, 108, 110, 112, 122, 123, 126, 128, 138, 140, 148, 151, 156, 163, 165, 168, 177, 180, 184, 202, 205, 207, 218, 221, 227, 230, 235, 248, 252, 256, 261, 265, 267, 278, 281, 288, 293, 295, 312, 313, 328, 333, 340, 341, 344, 349, 360, 363, 364, 368, 379, 414, 429, 433, 437, 437, 450, 465, 476, 511, 512, 584, 593, 600, 601, 606, 609, 648, 650, 786, 800, 805, 819; ζ = 1: 27, 29, 32, 39, 50, 55, 68, 70, 75, 78, 80, 98, 98, 100, 105, 116, 124, 129, 129, 131, 137, 137, 142, 150, 155, 157, 166, 168, 169, 173, 191, 202, 214, 216, 220, 226, 229, 231, 233, 243, 253, 255, 258, 264, 265, 275, 280, 286, 293, 296, 301, 312, 316, 322, 344, 344, 349, 388, 390, 394, 398, 399, 401, 406, 415, 416, 418, 443, 493, 524, 524, 541, 551, 551, 569, 575, 601, 605, 627, 633, 722, 727, 838, 841.", "Along (0, 0, ζ), ζ = 0: as above; ζ = 1/4*: 13i, 29, 42, 43, 60, 61, 69, 71, 76, 80, 89, 95, 104, 112, 113, 116, 120, 122, 133, 135, 137, 149, 150, 150, 158, 159, 159, 171, 177, 180, 185, 193, 201, 207, 214, 220, 225, 237, 247, 247, 257, 262, 264, 274, 281, 283, 287, 293, 300, 305, 307, 322, 322, 333, 336, 339, 344, 366, 389, 390, 391, 398, 406, 409, 415, 421, 430, 436, 455, 484, 519, 532, 540, 553, 610, 610, 611, 611, 616, 631, 726, 746, 835, 849; ζ = 1/2: 39 (×2), 48 (×2), 71 (×2), 74 (×2), 91 (×2), 97 (×2), 107 (×2), 112 (×2), 122 (×2), 131 (×2), 147 (×2), 156 (×2), 168 (×2), 172 (×2), 182 (×2), 188 (×2), 203 (×2), 217 (×2), 228 (×2), 240 (×2), 254 (×2), 271 (×2), 287 (×2), 290 (×2), 313 (×2), 315 (×2), 338 (×2), 360 (×2), 366 (×2), 380 (×2), 401 (×2), 406 (×2), 428 (×2), 444 (×2), 456 (×2), 512 (×2), 577 (×2), 589 (×2), 622 (×2), 630 (×2), 795 (×2), 809 (×2)."], "on_the_method": {"caveats": ["Stability: no mode is imaginary at the wavevectors that were calculated. Between them the interpolation dips to 21i cm⁻¹ in a few modes, which is probably its own error."]}}, "run_times": {"this_calculation": ["The learned potential PET-OMat, relaxation, and finite-displacement phonons in a supercell (224 atoms, 168 displacements): 1.9 min on 4 vCPUs (AMD EPYC).", "phonopy, phonon spectrum and thermal properties from given force constants (28 atoms): 3 s on 4 vCPUs (AMD EPYC).", "phonopy, phonon dispersion from given force constants (28 atoms): 2 s on 4 vCPUs (AMD EPYC).", "Together these used 8.1 vCPU-minutes."]}}